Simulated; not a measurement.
{"formula": "EuMoO4F", "space_group": "P2_1/c", "property": "surface energy and band edges", "of": {"face": "(0 0 1)", "termination": "O, with F (out of OF) at 0.28 Å, O (out of OF) at 0.78 Å and Mo at 1.36 Å beneath it as cut"}, "method": {"name": "r²SCAN on a slab, with HSE06 for the band edges that are marked so", "program": "dft", "known_error": "Magnets with a gap are untested, and on ten faces of other crystals ionisation energies were on average 0.8 eV too low in r²SCAN and 0.4 eV off in HSE06, and up to 1.7 and 1.1 too low."}, "notes": ["The slab was started in the crystal's magnetic order, and no other was tried at the face.", "Its f electrons can settle in other orbitals than the crystal's, which isn't checked directly. In our tests that moved a metal's surface energy by about 0.1 J/m², and made an oxide's far too high.", "The band edges are the crystal's own, and leave out the face's states in the gap.", "The moments are sizes, for each element's outermost atoms, however deep those lie. Each is within a sphere whose radius is about 0.4 of its atom's shortest bond, so a change in that bond at the face changes the value by that alone.", "The cut isn't flat, but goes round some atoms.", "The cut breaks 9.1 Eu–O (2.41 to 2.47 Å), 3.0 Eu–F (2.33 Å) and 3.0 Mo–F (2.63 Å) bonds per nm², for the two new faces together.", "The slab's atoms weren't shaken in DFT, so any distortion that orders the orbitals at the face may have been missed. In our tests with a U on six faces whose ions have a choice of orbitals, shaking lowered two surface energies, by 12 and 23%.", "The slab is bare and stoichiometric. A learned potential (PET-OMat) chose its cut and starting positions, from which r²SCAN relaxed it, with its middle held. A reconstruction may have been missed.", "The remaining notes are on the crystal's structure and ground state.", "r²SCAN puts Eu's filled 4f levels too high, which narrows the gap of a compound of divalent Eu or closes it, and its volume can be 5% too small. It also binds trivalent Eu too weakly, by about 0.6 eV for each Eu atom beyond its usual error, in our test against measurement.", "Beside the open 4f shell of trivalent Ce, Eu or Yb, the gap in r²SCAN usually opens at the 4f levels, and was 4 to 8 times too narrow in our tests on five oxides.", "r²SCAN can choose the wrong magnetic order, or give one to a crystal that really has none."], "caution": "Some of these results are doubtful; see the notes after them.", "values": {"surface_energy_J_per_m2": 0.59, "ionisation_energy_eV": 8.7, "electron_affinity_eV": 7.92, "ionisation_energy_hse06_eV": 9.78, "electron_affinity_hse06_eV": 6.19, "gap_at_face_eV": 0.28, "filled_surface_states_above_valence_top_eV": 0.5, "tensile_surface_stress_averaged_over_directions_N_per_m": 0.6, "outer_atoms_move_out_from_slab_middle_A": {"O": 0.03}, "moment_within_spheres_of_topmost_atoms_μB": {"Eu": 5.8}, "their_moment_within_spheres_in_the_crystal_μB": {"Eu": 5.91}}, "structure": {"cell": {"a": 5.287, "b": 12.452, "c": 6.737, "beta": 112.89}, "sites": [["Eu", "4e", 0.1373, 0.0541, 0.2982], ["Mo", "4e", 0.424, 0.1423, 0.8699], ["O", "4e", 0.2039, 0.0636, 0.9638], ["O", "4e", 0.2673, 0.6558, 0.411], ["O", "4e", 0.3047, 0.2275, 0.2896], ["O", "4e", 0.4969, 0.071, 0.6648], ["F", "4e", 0.0387, 0.5985, 0.9554]], "relaxed_in": "r²SCAN", "starting_structure": "a calculated one from the Materials Project", "slab": {"atoms": 84, "thickness_A": 18.6, "surface_cell": {"a": 5.29, "b": 12.45, "gamma": 90.0}}}, "ground_state": {"method": "r²SCAN", "program": "dft", "energy_above_hull_meV_per_atom": 0, "magnetic_order": "ferromagnetic", "kind_of_order_is_decided_in_this_method": false}, "notes_on_the_results": {"notes": ["Relaxing moves F atoms by up to 1.0 Å, so the values are of a face that has rearranged, and may no longer end as it was cut.", "The remaining notes are on the crystal's structure and ground state.", "Its Eu has a moment of about 6 μB, which marks it as trivalent, or nearly so. The real trivalent ion has no moment in its ground state, since its orbital moment, which is left out here, cancels its spin. r²SCAN also puts its one empty majority-spin 4f level at or just above the Fermi level, which closes any real gap or makes it far too narrow.", "The magnetic order is undecided, since the lowest states are too close to rank with confidence.", "The gap depends on the order: in r²SCAN and on the same k-points, another state, with opposed spins and no net moment, has a gap that is 0.09 eV wider."]}, "run_times": {"this_property": ["The learned potential PET-OMat, first guess at the structure, which DFT may not use (28 atoms): 12 s on 4 vCPUs (Intel Xeon).", "The learned potential PET-OMat, screening and relaxations of candidate slabs, 5 runs: from 2.3 min (at most 96 atoms, 1 face) to 14 min (at most 96 atoms, 11 faces) on 16 vCPUs (AMD EPYC), summing to 28 min.", "r²SCAN relaxation in a fixed cell, 6 runs (spin-polarised, cell with vacuum): from 67 s (28 atoms, 20 k-points, 6 steps) to 7.7 min (140 atoms, 8 k-points, 7 steps) on 16 vCPUs (Intel Xeon), summing to 26 min.", "r²SCAN single point, 12 runs (spin-polarised): from 36 s (28 atoms, 12 k-points, cell with vacuum) to 6.6 min (140 atoms, 15 k-points, cell with vacuum) on 16 vCPUs (Intel Xeon), summing to 32 min.", "r²SCAN single point with band energies, 4 runs (spin-polarised): from 22 s (28 atoms, 48 k-points, bands at 1 k-point) to 25 min (140 atoms, 15 k-points, bands at 14 k-points, cell with vacuum) on 16 vCPUs (Intel Xeon), summing to 38 min.", "r²SCAN single point with band energies (28 atoms, 18 k-points, bands at 1 k-point, spin-polarised): 42 s on 4 vCPUs (Intel Xeon).", "HSE06 single point with band energies (28 atoms, 18 k-points, bands at 4 k-points, spin-polarised): 2.2 min on 16 vCPUs (Intel Xeon).", "HSE06 single point, 3 runs (spin-polarised, cell with vacuum): from 3.7 min (28 atoms, 12 k-points) to 30 min (84 atoms, 6 k-points) on 16 vCPUs (Intel Xeon), summing to 50 min.", "Together these used 47 vCPU-hours.", "These runs were for 3 cuts of its faces together."]}}